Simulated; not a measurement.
{"formula": "Cs3Bi2", "space_group": "C2/c", "property": "relaxed structure and formation energy", "method": {"name": "r²SCAN+rVV10", "program": "our DFT code", "known_error": "On compounds with a large volume per atom in our tests, it missed measured formation enthalpies by 0.06 eV per atom and volumes by 1.7% on average. Its competing phases and elements may have used one too. Put on one zero, their energies agreed within 0.13 meV per atom in nine of ten, but about one magnetic run in fifty ended in another state."}, "notes": ["A learned potential took the relaxation's first steps, and DFT finished it. No distortion of lower symmetry was looked for, except any that an order of spins or orbitals brings, so the crystal may be unstable against one.", "The values with spin–orbit coupling rest on a further run, with no atom moved and the spins started along c. All the others leave it out. In our tests on six compounds, our DFT code and VASP differed by 0.01 eV per atom on average in the coupling's effect on the formation energy.", "The hull is built from a list of measured and predicted phases of these elements, in the same method. Most of those were relaxed by a learned potential and then loosely by DFT, which in a few left the potential's cell as it was.", "Without spin–orbit coupling, which lowers free atoms of Tl, Pb, Bi and Po, the cohesive energy is too high.", "The states at the Fermi level are averaged over about 0.1 eV.", "A label such as Cs1 counts that element's sites, in the structure's order.", "The formation energy is relative to bcc Cs and rhombohedral Bi.", "Our list of phases has no other structure of this formula, so none was compared.", "r²SCAN+rVV10 can give a metal moments that are too large, or that the real one lacks, and can choose the wrong order."], "caution": "Some of these results are doubtful; see the notes after them.", "structure": {"cell": {"a": 10.02, "b": 10.197, "c": 10.182, "beta": 103.39}, "sites": [["Cs", "4e", 0, 0.1606, 0.25], ["Cs", "8f", 0.2155, 0.4503, 0.9889], ["Bi", "8f", 0.0963, 0.221, 0.6605]], "relaxed_in": "r²SCAN+rVV10", "before_relaxation": {"source": "a measured one from the Crystallography Open Database", "space_group": "C2/c", "cell": {"a": 10.078, "b": 10.321, "c": 10.145, "beta": 105.21}, "sites": [["Cs", "4e", 0, 0.1606, 0.25], ["Cs", "8f", 0.2118, 0.4525, 0.9852], ["Bi", "8f", 0.0956, 0.2179, 0.6604]]}}, "values": {"formation_energy_eV_per_atom": -0.531, "energy_above_hull_meV_per_atom": 22, "cohesive_energy_eV_per_atom": 2.02, "band_gap_eV": 0.0, "states_at_fermi_level_per_eV_per_atom": 0.59, "unenhanced_sommerfeld_coefficient_mJ_per_K2_per_mol_of_atoms": 1.4, "density_g_per_cm3": 5.36, "volume_Å3_per_atom": 50.6, "magnetic_order": "ferromagnetic", "kind_of_order_is_decided_in_this_method": false, "net_moment_μB_per_formula_unit": 1.0, "formation_energy_with_spin_orbit_eV_per_atom": -0.578, "band_gap_with_spin_orbit_eV": 0.0, "dimensions_of_bonding": 3, "is_polar": false, "nearest_neighbours_Å": {"Bi–Bi": 2.95, "Cs–Bi": 3.85, "Cs–Cs": 4.04}, "neighbours": {"Cs1": "8 Cs at 4.04 to 4.89 Å and 6 Bi (2 at 4.11, 2 at 4.12 and 2 at 4.16 Å)", "Cs2": "6 Bi at 3.85 to 4.19 Å and 6 Cs at 4.04 to 4.89 Å", "Bi": "1 Bi at 2.95 Å and 9 Cs at 3.85 to 4.19 Å"}, "lowest_mixture_of_other_formulas": [{"formula": "Cs2Bi", "space_group": "Pnma", "share_of_atoms": 0.6, "formation_energy_eV_per_atom": -0.561, "structure_is_by_analogy": true}, {"formula": "CsBi", "space_group": "P2_1/c", "share_of_atoms": 0.4, "formation_energy_eV_per_atom": -0.541, "structure_is_from": "the Materials Project"}], "energy_above_that_mixture_meV_per_atom": 22}, "measured": ["Measured at an unlisted temperature: a = 10.078 Å, b = 10.321 Å, c = 10.145 Å and β = 105.21° (Gascoin and Sevov, Journal of the American Chemical Society, 2000; COD 4116198). The relaxed volume is 0.6% smaller. In the measured cell, the relaxed fractional coordinates put every atom within 0.06 Å of its measured place.", "Measured: volume 50.91 Å³/atom (293 K, diffraction)."], "notes_on_the_results": {"notes": ["The relaxed crystal is itself among the listed phases, one from the Materials Project, and the Materials Project or the COD lists a sample in its space group.", "The magnetic order is undecided, since a rougher run with opposed spins, which are slight within the atomic spheres, ended near or below parallel spins and wasn't followed up.", "Its states at the Fermi level have no value with spin–orbit coupling, since the ground state and the further runs with it and without it don't all have the same net moment, which may or may not be the coupling's doing.", "The moments vanish in a run with spin–orbit coupling, so the magnetic order that is given may exist only without it."]}, "run_times": {"relaxation_and_ground_state": ["Our DFT code, r²SCAN+rVV10 single point (10 atoms, 24 k-points, spin-polarised): 18 s on 4 vCPUs (AMD EPYC).", "Our DFT code, r²SCAN+rVV10 single point, 11 runs (light settings): from 6 s (10 atoms, 96 k-points) to 43 s (20 atoms, 48 k-points, spin-polarised) on 16 vCPUs (AMD EPYC), summing to 3.8 min.", "Our DFT code, r²SCAN+rVV10 relaxation, 3 runs (10 atoms): from 26 s (180 k-points, 5 steps) to 48 s (75 k-points, spin-polarised, 8 steps) on 16 vCPUs (AMD EPYC), summing to 1.7 min.", "Our DFT code, r²SCAN+rVV10 single point with band energies, 2 runs (10 atoms, 180 k-points, spin-polarised): 19 s (bands at 31 k-points) and 57 s (bands at 168 k-points) on 16 vCPUs (AMD EPYC).", "Our DFT code, r²SCAN+rVV10 single point with density of states (10 atoms, 45 k-points, 360-point k-mesh for the density of states, spin-polarised): 22 s on 16 vCPUs (AMD EPYC).", "Our DFT code, r²SCAN+rVV10+SOC single point with density of states (10 atoms, 45 k-points, 360-point k-mesh for the density of states): 4.0 min on 16 vCPUs (AMD EPYC).", "Together these used 3.0 vCPU-hours."]}}